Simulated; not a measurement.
{"formula": "Sr3AsP", "space_group": "P2_1/c", "property": "lattice thermal conductivity", "of": {"temperature_K": 600}, "method": {"name": "the phonons' Boltzmann equation with three-phonon, four-phonon and isotope scattering, and wave-like tunnelling between branches, on forces from r²SCAN+rVV10", "program": "The DFT code, phono3py 4.13 and FourPhonon 1.3, with our own scripts for the force constants", "known_error": "In our test of r²SCAN near 300 K on 7 crystals with such strongly damped phonons, it was typically a factor of 1.4 from the measured value, and mostly too low."}, "notes": ["As and P are ordered here on sites with like surroundings, over which a real sample may mix them at random. The conductivity is the ordered model's. Scattering by disorder is left out, so the disordered alloy's may be several times lower, above all where it mixes unlike masses.", "The conductivity is a mean over directions, for the perfect lattice as it is at 0 K, whether or not that survives to this temperature.", "The force constants were fitted to the forces in 70 randomly displaced supercells, with Born charges found by perturbation theory with r²SCAN.", "The strongest bonds set the cubic forces' share, which says little of a loosely held atom.", "The carriers' medians are weighted by the heat that each mode carries, and that of the free path needn't be the product of the other two. These medians follow whichever modes still carry the heat, so more scattering can raise them.", "Branches are counted from the lowest at each wavevector.", "The phonons' mesh has 343 wavevectors, and a listed mode's share of the heat is that of all its equivalent wavevectors together. The modes nearest Γ also stand for the longer waves that the mesh misses, so their shares, and those of the lowest frequencies, depend on the mesh.", "Tunnelling between branches is in the conductivity, and is left out of the shares of the heat and of the medians.", "An element's sites are numbered in the order in which the structure lists them.", "Wavevectors q are in the reciprocal axes of the conventional cell."], "caution": "Some of these results are doubtful; see the notes after them.", "values": {"conductivity_W_per_m_K": 0.88, "conductivity_by_axis_W_per_m_K": {"a": 0.96, "b": 0.75, "c": 0.92}, "isotopically_pure_conductivity_W_per_m_K": 0.88, "conductivity_in_100_nm_grains_W_per_m_K": 0.76, "conductivity_by_axis_within_one_100_nm_grain_W_per_m_K": {"a": 0.83, "b": 0.66, "c": 0.8}, "frequency_below_which_heat_is_carried_in_100_nm_grains_cm-1": {"50%": 39, "90%": 132}, "percent_of_heat_by_the_lowest_three_branches_in_100_nm_grains": 61, "lattice_thermal_diffusivity_mm2_per_s": 0.68, "isochoric_heat_capacity_MJ_per_m3_K": 1.3, "heat_carriers": {"median_free_path_nm": 12, "median_speed_km_per_s": 2.0, "median_lifetime_ps": 5.7, "percent_of_heat_capacity_that_carries_half_the_heat": 0.64}, "frequency_below_which_heat_is_carried_cm-1": {"50%": 33, "90%": 121}, "percent_of_heat_by_frequency_cm-1": {"0 to 20": 18, "20 to 40": 41, "40 to 60": 13, "60 to 80": 6, "80 to 100": 6, "100 to 120": 6, "120 to 140": 3, "140 to 160": 2, "160 to 180": 1, "over 180": 4}, "percent_of_heat_by_branch": {"1": 22, "2": 22, "3": 24, "4": 3, "5": 2, "6": 1, "7 to 60": 26}, "modes_that_carry_the_most_heat": [{"branch": 3, "at": "q = (1/7, 0, 0)", "equivalent_wavevectors": 2, "frequency_cm-1": 26, "speed_km_per_s": 4.7, "lifetime_ps": 16, "percent_of_heat": 3.8}, {"branch": 3, "at": "q = (0, 0, 1/7)", "equivalent_wavevectors": 2, "frequency_cm-1": 22, "speed_km_per_s": 3.8, "lifetime_ps": 19, "percent_of_heat": 3.1}, {"branch": 2, "at": "q = (0, 1/7, 1/7)", "equivalent_wavevectors": 4, "frequency_cm-1": 19, "speed_km_per_s": 2.3, "lifetime_ps": 28, "percent_of_heat": 3.1}, {"branch": 3, "at": "q = (0, 1/7, 0)", "equivalent_wavevectors": 2, "frequency_cm-1": 23, "speed_km_per_s": 3.7, "lifetime_ps": 16, "percent_of_heat": 2.6}, {"branch": 3, "at": "q = (1/7, 1/7, 0)", "equivalent_wavevectors": 4, "frequency_cm-1": 33, "speed_km_per_s": 4.0, "lifetime_ps": 7.9, "percent_of_heat": 2.5}, {"branch": 1, "at": "q = (0, 0, 1/7)", "equivalent_wavevectors": 2, "frequency_cm-1": 12, "speed_km_per_s": 2.1, "lifetime_ps": 40, "percent_of_heat": 2.1}, {"branch": 1, "at": "q = (1/7, 0, 0)", "equivalent_wavevectors": 2, "frequency_cm-1": 11, "speed_km_per_s": 2.0, "lifetime_ps": 44, "percent_of_heat": 2.0}, {"branch": 3, "at": "q = (1/7, 0, −1/7)", "equivalent_wavevectors": 2, "frequency_cm-1": 30, "speed_km_per_s": 4.2, "lifetime_ps": 10, "percent_of_heat": 2.0}], "heat_capacity_weighted_anharmonic_linewidth_percent_of_frequency": 4.7, "cubic_forces_at_classical_thermal_displacements_percent_of_harmonic": 25, "four_phonon_percent_of_heat_carrying_phonons_scattering": 13, "tunnelling_percent_of_conductivity": 31}, "structure": {"cell": {"a": 8.875, "b": 8.351, "c": 8.576, "beta": 98.25}, "sites": [["Sr", "4e", 0.0609, 0.009, 0.2241], ["Sr", "4e", 0.2775, 0.1129, 0.5882], ["Sr", "4e", 0.3754, 0.6969, 0.4965], ["As", "4e", 0.4166, 0.0727, 0.2639], ["P", "4e", 0.0557, 0.7196, 0.0117]], "relaxed_in": "r²SCAN+rVV10", "starting_structure": "a calculated one from the Alexandria database"}, "ground_state": {"method": "r²SCAN+rVV10", "program": "dft", "energy_above_hull_meV_per_atom": 30, "magnetic_order": "none"}, "notes_on_the_results": {"notes": ["The conductivity would be 11% higher without four-phonon scattering, and unchanged in the relaxation-time approximation.", "Our own correction for the longest sound waves, which phono3py's mesh samples poorly, gives 11% of the conductivity.", "The grains' walls are taken to scatter every phonon. The conductivity in grains includes 0.27 W/(m K) of tunnelling, which was calculated again with the walls' scattering added to the modes' widths. The values by axis within one grain include tunnelling.", "Tunnelling isn't calculated again for the mean values without four-phonon scattering and with one isotope of each element, but is held at 0.27 W/(m K).", "By the fitted force constants, the lowest optical mode at Γ is 56 cm⁻¹, with 77% of its kinetic energy on Sr (60% on Sr3 and 14% on Sr2) and 23% on As; and the lowest mode of the waves that double the cell, at q = (1/2, 0, 0), is 34 cm⁻¹, moving the atoms mostly along c, with 69% of its kinetic energy on Sr (47% on Sr3 and 19% on Sr2) and 30% on As. Under 40 cm⁻¹ the fit can be off by tens of cm⁻¹, and can hide a weak instability. A mode can be low because its atoms are heavy, so these shares needn't show which atom is held most loosely.", "At 600 K its phonons are strongly damped. Heat then also shifts their frequencies, which is left out, and can change the value by a third or more.", "A separate calculation of its harmonic spectrum, by frozen waves, found no imaginary mode at its own wavevectors.", "The remaining notes are on the crystal's structure and ground state.", "At its size, the gap in r²SCAN+rVV10 is typically 20 to 40% too narrow, by our tests, and can be under half the real one."]}, "run_times": {"this_property": ["Drawing of randomly displaced supercells: 1 s on 4 vCPUs (AMD EPYC).", "r²SCAN+rVV10 single point, 74 runs: from 13 s (60 atoms, 4 k-points) to 72 s (100 atoms, 2×2×2 k-mesh) on 16 vCPUs (AMD EPYC), summing to 30 min.", "r²SCAN DFPT permittivity and Born charges with their ground state (20 atoms, 36 k-points, further k-points of its own for the field's response): 3.2 min on 16 vCPUs (AMD EPYC).", "phono3py and FourPhonon, phonon Boltzmann transport with three-phonon scattering and randomly sampled four-phonon processes, after a fit of force constants to given forces (20 atoms, 343 three-phonon q-points): 5.9 min on 16 vCPUs (AMD EPYC).", "Together these used 10 vCPU-hours."]}}